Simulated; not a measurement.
{"formula": "Cr2AlB2", "space_group": "Cmmm", "property": "relaxed structure and formation energy", "method": {"name": "r²SCAN", "program": "dft", "known_error": "On magnetic metals in our tests, it missed measured formation enthalpies by 0.08 eV per atom and volumes by 2% on average."}, "notes": ["A learned potential took the relaxation's first steps, and DFT finished it. No distortion of lower symmetry was looked for, except any that an order of spins or orbitals brings, so the crystal may be unstable against one.", "The hull is built from a list of measured and predicted phases of these elements, in the same method. Most of those were relaxed by a learned potential and then loosely by DFT, which in a few left the potential's cell as it was.", "In our tests the cohesive energies of 22 transition metals missed by 0.4 eV per atom on average, and a compound carries its elements' errors in proportion.", "The states at the Fermi level are averaged over about 0.1 eV.", "Our list of phases has no other structure of this formula, so none was compared.", "r²SCAN puts the magnetic metals Cr, Fe and Co too low in energy beside many of their compounds, so one that has been made can seem unstable, most of all where that element is among its competing phases. In our tests, the formation energies of CoSb, Co₂P, Zr₂Co, HfCo₂, FeGe, FeSi and Cr₃Si lay about 0.1 to 0.2 eV per atom above measured ones, but those of Pt's alloys with Cr or Fe (CrPt₃, FePt, FePt₃ and Fe₃Pt) lay about as far below.", "r²SCAN can give a metal moments that are too large, or that the real one lacks, and can choose the wrong order."], "structure": {"cell": {"a": 2.921, "b": 11.011, "c": 2.929}, "sites": [["Cr", "4i", 0, 0.1478, 0], ["Al", "2c", 0.5, 0, 0.5], ["B", "4j", 0, 0.2944, 0.5]], "relaxed_in": "r²SCAN", "before_relaxation": {"source": "a calculated one from the Materials Project", "space_group": "Cmmm", "cell": {"a": 2.908, "b": 10.985, "c": 2.909}, "sites": [["Cr", "4i", 0, 0.1481, 0], ["Al", "2c", 0.5, 0, 0.5], ["B", "4j", 0, 0.2949, 0.5]]}}, "values": {"formation_energy_eV_per_atom": -0.401, "energy_above_hull_meV_per_atom": 0, "cohesive_energy_eV_per_atom": 4.99, "band_gap_eV": 0.0, "states_at_fermi_level_per_eV_per_atom": 0.13, "unenhanced_sommerfeld_coefficient_mJ_per_K2_per_mol_of_atoms": 0.31, "density_g_per_cm3": 5.38, "volume_Å3_per_atom": 9.42, "magnetic_order": "antiferromagnetic", "kind_of_order_is_decided_in_this_method": true, "net_moment_μB_per_formula_unit": 0.0, "dimensions_of_bonding": 3, "is_polar": false, "nearest_neighbours_Å": {"B–B": 1.76, "Cr–B": 2.16, "Al–B": 2.26}, "neighbours": {"Cr": "6 B (4 at 2.16 and 2 at 2.18 Å), 4 Al at 2.63 Å and 6 Cr (2 at 2.68, 2 at 2.92 and 2 at 2.93 Å)", "Al": "2 B at 2.26 Å (180° apart), 8 Cr at 2.63 Å and 4 Al (2 at 2.92 and 2 at 2.93 Å)", "B": "2 B at 1.76 Å (112° apart), 6 Cr (4 at 2.16 and 2 at 2.18 Å) and 1 Al at 2.26 Å"}, "lowest_mixture_of_other_formulas": [{"formula": "Cr4AlB4", "space_group": "Immm", "share_of_atoms": 0.6, "formation_energy_eV_per_atom": -0.415, "structure_is_from": "our own calculations"}, {"formula": "CrAlB", "space_group": "Cmcm", "share_of_atoms": 0.4, "formation_energy_eV_per_atom": -0.326, "structure_is_by_analogy": true}], "energy_above_that_mixture_meV_per_atom": -22}, "measured": ["The measured hardness is 10.4 GPa, a Vickers hardness, under 1.96 N, by micro-indentation, on an arc-melted polycrystal (Kádas et al., arXiv:1611.07190, 2016)."], "notes_on_the_results": {"notes": ["The formation energy is relative to antiferromagnetic bcc Cr, fcc Al and α-rhombohedral B.", "The relaxed crystal is itself among the listed phases, one from the Materials Project, and the Materials Project or the COD lists a sample in its space group.", "It has no gap, as the valence and conduction bands overlap, by at least 0.44 eV.", "The search for the ground state also went on from the structure and moments of another calculation of this crystal, which had ended lower than its usual starts, and whose times aren't counted here."]}, "run_times": {"relaxation_and_ground_state": ["r²SCAN single point, 19 runs: from 4 s (5 atoms, 1,080 k-points, light settings) to 83 s (10 atoms, 400 k-points, spin-polarised, light settings) on 4 vCPUs, summing to 9.7 min.", "r²SCAN single point, 8 runs (10 atoms, spin-polarised): from 5 s (400 k-points, light settings) to 20 s (1,152 k-points) on 16 vCPUs (AMD EPYC), summing to 84 s.", "r²SCAN relaxation, 5 runs (spin-polarised): from 27 s (10 atoms, 360 k-points, 7 steps) to 54 s (10 atoms, 400 k-points, 6 steps) on 16 vCPUs, summing to 3.0 min.", "r²SCAN single point, 3 runs (20 atoms, spin-polarised): from 5.2 min (500 k-points) to 7.4 min (576 k-points) on 4 vCPUs (Intel Xeon), summing to 20 min.", "r²SCAN single point (20 atoms, 576 k-points, spin-polarised): 2.6 min on 16 vCPUs (Intel Xeon).", "r²SCAN relaxation, 3 runs (20 atoms, 252 k-points, spin-polarised): from 3.4 min to 9.8 min (both of those: 9 steps) on 16 vCPUs (Intel Xeon), summing to 17 min.", "r²SCAN single point with band energies (20 atoms, 500 k-points, bands at 327 k-points, spin-polarised): 2.2 min on 16 vCPUs (Intel Xeon).", "r²SCAN single point with band energies, 2 runs (20 atoms, 500 k-points, spin-polarised): 4.5 min (bands at 27 k-points) and 8.2 min (bands at 32 k-points) on 4 vCPUs (Intel Xeon).", "Together these used 9.7 vCPU-hours."]}}